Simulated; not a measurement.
{"formula": "Tc", "space_group": "P6_3/mmc", "property": "plasma frequency and Fermi velocity", "method": {"name": "r²SCAN", "program": "The DFT code and BoltzTraP2 26.3.1", "known_error": "In our tests on 28 metals, its plasma frequencies missed the measured ones by 13% in the median and were mostly too high, most of all in the magnets Fe and FeSn, at 1.7 and 2.6 times the measured."}, "notes": ["BoltzTraP2 interpolated the bands from 8976 irreducible k-points. The sums over the Fermi surface are at 300 K, without spin–orbit coupling. The plasma frequency is Drude's, unscreened. All electrons are taken to have one mean free path λ, which isn't calculated. Correlations that make electrons heavier are left out."], "structure": {"cell": {"a": 2.736, "c": 4.38}, "sites": [["Tc", "2c", "1/3", "2/3", 0.25]], "relaxed_in": "r²SCAN", "starting_structure": "a measured one from the Crystallography Open Database"}, "values": {"plasma_frequency_eV": 8.37, "rms_fermi_velocity_1e5_m_per_s": 6.54, "resistivity_times_mean_free_path_1e-16_ohm_m2": 4.88, "lowest_plasma_frequency_eV": 7.66, "highest_plasma_frequency_eV": 9.62, "resistivity_times_mean_free_path_along_best_axis_1e-16_ohm_m2": 3.81, "resistivity_times_mean_free_path_along_worst_axis_1e-16_ohm_m2": 5.68}, "ground_state": {"method": "r²SCAN", "program": "dft", "energy_above_hull_meV_per_atom": 0, "magnetic_order": "none"}, "notes_on_the_results": {"notes": ["The plasma frequency is 7.66 eV in the ab plane and 9.62 along c, with a root mean square of 8.37.", "The resistivity times λ is 5.68 × 10⁻¹⁶ Ω m² in the ab plane and 3.81 along c, with a harmonic mean of 4.88."]}, "run_times": {"this_property": ["r²SCAN single point with band energies, 12 runs (2 atoms, 1,764 k-points): from 5 s (bands at 320 k-points) to 15 s (bands at 2,992 k-points) on 4 vCPUs (AMD EPYC), summing to 1.7 min.", "BoltzTraP2, band interpolation and Boltzmann transport, 3 runs (2 atoms, 6 bands): from 9 s (488 irreducible k-points) to 16 s (1,188 irreducible k-points) on 4 vCPUs (AMD EPYC), summing to 35 s.", "BoltzTraP2, band interpolation and Boltzmann transport, 2 runs (2 atoms, 6 bands): 2.2 min (3,328 irreducible k-points) and 11 min (8,976 irreducible k-points) on 32 vCPUs (Intel Xeon).", "Together these used 7.4 vCPU-hours."]}}